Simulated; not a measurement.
{"formula": "Sn2Sb2Se5", "space_group": "P-3m1", "property": "lattice thermal conductivity", "of": {"temperature_K": 600}, "method": {"name": "the phonons' Boltzmann equation with three-phonon, four-phonon and isotope scattering, and wave-like tunnelling between branches, on forces from r²SCAN+rVV10", "program": "The DFT code, phono3py 4.13 and FourPhonon 1.3, with our own scripts for the force constants", "known_error": "In our tests near 300 K, some in PBEsol, crystals that were too anharmonic for this method or had imaginary modes came out at 0.3 to 4 times the measured value."}, "notes": ["The crystal is taken as perfectly ordered, and any mixing of its elements on one kind of site, as in a solid solution, would usually lower the conductivity, and greatly if their masses differ widely.", "An element's sites are numbered in the order in which the structure lists them.", "Wavevectors q are in the reciprocal axes of the conventional cell.", "The values leave out spin–orbit coupling.", "The remaining notes are on the crystal's structure and ground state.", "The ground state's two gaps alone don't show whether spin–orbit coupling has inverted the bands."], "caution": "Some of these results are doubtful; see the notes after them.", "structure": {"cell": {"a": 4.113, "c": 16.597}, "sites": [["Sn", "2d", "1/3", "2/3", 0.1087], ["Sb", "2c", 0, 0, 0.3274], ["Se", "1a", 0, 0, 0], ["Se", "2d", "1/3", "2/3", 0.4166], ["Se", "2d", "1/3", "2/3", 0.7857]], "relaxed_in": "r²SCAN+rVV10", "starting_structure": "a calculated one, made by putting other elements into a structure from the Materials Project or the Crystallography Open Database and relaxing it with the learned potential PET-OMat"}, "values": {"conductivity_W_per_m_K": null}, "ground_state": {"method": "r²SCAN+rVV10", "program": "dft", "energy_above_hull_meV_per_atom": 30, "magnetic_order": "none"}, "notes_on_the_results": {"notes": ["The conductivity isn't settled, since in displacements as large as thermal motion's at 600 K the cubic forces are 30.5% of the harmonic ones, and we trust force constants of the lattice at rest only up to 30%. The fitted force constants give no imaginary phonon.", "Its phonons' widths are on average 31.1% of their frequencies, counting none as over 100%, where we trust this perturbation theory only up to 8%. Without four-phonon scattering, whose calculated rates are unsure once they are so high, the mean width would be 20.0%. Much of the heat would pass by tunnelling between modes, which this method overestimates in a crystal of weakly bound layers, chains or molecules. The solution itself came to 0.62 W/(m K), as a mean over directions. That and the figures below may be far off, and count as no values. In our tests, crystals that were too anharmonic mostly came out at 0.4 to 0.9 times their measured conductivities, but CuI at 4 times. The force constants were fitted to the forces in 100 randomly displaced supercells, without the long-range forces of Born charges, for which the crystal's gap in r²SCAN+rVV10 is too narrow.", "By direction, the solution came to 0.70 W/(m K) in the plane of a and b, and 0.45 along c. The lowest isn't settled, since much of it is tunnelling between modes, which this method overestimates across weakly bound layers or chains.", "The heat capacity is 1.52 MJ/(m³ K). In displacements as large as classical thermal motion's, the cubic forces are 31% of the harmonic ones. The strongest bonds set that figure, which says little of a loosely held atom. Over all the modes, most of which carry little heat, the phonons' widths are on average 31.1% of their frequencies, and would be 20.0% without four-phonon scattering. Four-phonon collisions make 25% of the scattering of those that carry the heat.", "Half of the heat is carried by phonons below 42 cm⁻¹, and nine tenths below 120, in a spectrum that reaches 194. Half is carried by free paths of over 1.0 nm, in modes that hold 3.0% of the heat capacity. Half is carried by phonons that are faster than 1.5 km/s, and half by those that live longer than 0.77 ps. These medians follow whichever modes still carry the heat, so more scattering can raise them.", "By frequency, in steps of 20 cm⁻¹ from zero, the shares of the heat are 16, 31, 16, 9, 9, 8, 3 and 4%, with 2% above 160. By branch, counted from the lowest at each wavevector, the first 6 carry 19, 17, 14, 4, 6 and 3%, and the other 21 together 37%.", "These are the 8 modes with the largest shares of the heat on this mesh of 867 wavevectors, each with its number of equivalent wavevectors, its frequency, speed and lifetime, and their joint share: branch 3 at q = (1/17, 0, 0), ×6, 20 cm⁻¹, 3.4 km/s, 3.2 ps, 4.2%; branch 2 at q = (1/17, 0, 0), ×6, 11 cm⁻¹, 2.2 km/s, 5.8 ps, 3.3%; branch 1 at q = (1/17, 0, 1/3), ×6, 12 cm⁻¹, 1.8 km/s, 6.8 ps, 2.5%; branch 1 at q = (1/17, 0, 0), ×6, 11 cm⁻¹, 2.0 km/s, 5.2 ps, 2.4%; branch 2 at q = (0, 1/17, 1/3), ×6, 13 cm⁻¹, 1.7 km/s, 6.6 ps, 2.3%; branch 3 at q = (0, 0, 1/3), ×2, 20 cm⁻¹, 2.7 km/s, 5.3 ps, 2.2%; branch 2 at q = (1/17, 1/17, 1/3), ×12, 21 cm⁻¹, 2.3 km/s, 2.1 ps, 2.1%; branch 1 at q = (0, 1/17, 1/3), ×6, 12 cm⁻¹, 1.3 km/s, 7.0 ps, 1.4%. The modes nearest Γ also stand for the longer waves that the mesh misses, so their shares, and those of the lowest frequencies, depend on the mesh. The four-phonon rates are sampled at random, so the lifetime and share of a mode that is scattered mostly that way can be far off.", "It would be 11% higher without four-phonon scattering, the same with one isotope of each element, and the same by relaxation times, which treat every collision as resisting the flow. Tunnelling between modes gives 73% of it, or 0.45 W/(m K), which is left out of the shares of the heat above. Our own correction for the longest sound waves, which phono3py's mesh samples poorly, gives 2% of the conductivity. In grains of 100 nm, whose walls scatter every phonon, it is 0.61 W/(m K), or 98% as much. That includes 0.45 W/(m K) of tunnelling, which was calculated again with the walls' scattering added to the modes' widths. Of the heat in those grains, tunnelling aside, half is carried below 44 cm⁻¹ and nine tenths below 122, and the lowest three branches carry 48%. Tunnelling isn't calculated again for the mean values without four-phonon scattering and with one isotope of each element, but is held at 0.45 W/(m K).", "By the fitted force constants, the lowest optical mode at Γ is 28 cm⁻¹, moving the atoms mostly perpendicular to c, with 64% of its kinetic energy on Sb, 25% on Se (16% on Se2) and 11% on Sn; and the lowest mode of the waves that double the cell, at A, is 15 cm⁻¹, moving the atoms mostly perpendicular to c, with 36% of its kinetic energy on Sn, 33% on Sb and 31% on Se (13% on Se3 and 11% on Se2). Under 40 cm⁻¹ the fit can be off by tens of cm⁻¹, and can hide a weak instability. A mode can be low because its atoms are heavy, so these shares needn't show which atom is held most loosely.", "At 600 K its phonons are strongly damped. Heat then also shifts their frequencies, which is left out, and can change the value by a third or more.", "A separate calculation of its harmonic spectrum, by frozen waves, found no imaginary mode at its own wavevectors.", "The remaining notes are on the crystal's structure and ground state.", "In r²SCAN+rVV10, a gap as narrow as this crystal's is often half the real one, or less."]}, "run_times": {"this_property": ["Drawing of randomly displaced supercells: 1 s on 4 vCPUs (AMD EPYC).", "r²SCAN+rVV10 single point, 104 runs: from 38 s (27 atoms, 32 k-points) to 7.1 min (45 atoms, 24 k-points) on 4 vCPUs, summing to 3.7 h.", "phono3py and FourPhonon, phonon Boltzmann transport with three-phonon scattering and randomly sampled four-phonon processes, after a fit of force constants to given forces (9 atoms, 867 three-phonon q-points): 2.7 min on 16 vCPUs (Intel Xeon).", "Together these used 15 vCPU-hours."]}}